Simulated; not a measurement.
{"formula": "Sc2Cu3Ga5", "space_group": "Cmc2_1", "property": "relaxed structure and formation energy", "method": {"name": "r²SCAN", "program": "dft", "known_error": "On alloys and other crystals with few anions or none in our tests, it missed measured formation enthalpies by 0.05 eV per atom and volumes by 1.5% on average. Its competing phases and elements may have used any of our builds. Put on one zero, their energies agreed within 0.13 meV per atom in nine of ten, but about one magnetic run in fifty ended in another state."}, "notes": ["A learned potential took the relaxation's first steps, and DFT finished it. No distortion of lower symmetry was looked for, except any that an order of spins or orbitals brings, so the crystal may be unstable against one.", "The hull is built from a list of measured and predicted phases of these elements, in the same method. Most of those were relaxed by a learned potential and then loosely by DFT, which in a few left the potential's cell as it was.", "In our tests the cohesive energies of 22 transition metals missed by 0.4 eV per atom on average, and a compound carries its elements' errors in proportion.", "The states at the Fermi level are averaged over about 0.1 eV.", "A label such as Sc1 counts that element's sites, in the structure's order.", "The formation energy is relative to hcp Sc (ferromagnetic in r²SCAN, unlike the real metal; the moments lower that metal by about 40 meV per Sc atom), fcc Cu and α-Ga.", "Our list of phases has no other structure of this formula, so none was compared."], "structure": {"cell": {"a": 4.077, "b": 23.52, "c": 6.51}, "sites": [["Sc", "4a", 0, 0.0173, 0], ["Sc", "4a", 0, 0.3259, 0.022], ["Cu", "4a", 0, 0.1069, 0.732], ["Cu", "4a", 0, 0.276, 0.5313], ["Cu", "4a", 0, 0.4503, 0.7854], ["Ga", "4a", 0, 0.1015, 0.3414], ["Ga", "4a", 0, 0.2068, 0.8239], ["Ga", "4a", 0, 0.2097, 0.2348], ["Ga", "4a", 0, 0.3809, 0.4951], ["Ga", "4a", 0, 0.4499, 0.1773]], "relaxed_in": "r²SCAN", "before_relaxation": {"source": "a calculated one from the Alexandria database", "space_group": "Cmc2_1", "cell": {"a": 4.138, "b": 23.744, "c": 6.564}, "sites": [["Sc", "4a", 0, 0.0166, 0], ["Sc", "4a", 0, 0.3265, 0.0215], ["Cu", "4a", 0, 0.1063, 0.7304], ["Cu", "4a", 0, 0.2759, 0.5297], ["Cu", "4a", 0, 0.4506, 0.7875], ["Ga", "4a", 0, 0.1014, 0.3378], ["Ga", "4a", 0, 0.2064, 0.8222], ["Ga", "4a", 0, 0.2093, 0.2329], ["Ga", "4a", 0, 0.3811, 0.4974], ["Ga", "4a", 0, 0.4502, 0.1782]]}}, "values": {"formation_energy_eV_per_atom": -0.424, "energy_above_hull_meV_per_atom": 23, "cohesive_energy_eV_per_atom": 3.82, "band_gap_eV": 0.0, "states_at_fermi_level_per_eV_per_atom": 0.36, "unenhanced_sommerfeld_coefficient_mJ_per_K2_per_mol_of_atoms": 0.85, "density_g_per_cm3": 6.69, "volume_Å3_per_atom": 15.61, "magnetic_order": "none", "dimensions_of_bonding": 3, "is_polar": true, "nearest_neighbours_Å": {"Cu–Ga": 2.4, "Sc–Cu": 2.74, "Sc–Ga": 2.83}, "neighbours": {"Sc1": "6 Cu (5 at 2.74 to 2.93 and 1 at 3.29 Å), 8 Ga at 2.83 to 3.14 Å and 2 Sc at 3.35 Å", "Sc2": "10 Ga at 2.89 to 3.34 Å and 6 Cu at 2.92 to 3.40 Å", "Cu1": "6 Ga at 2.42 to 2.68 Å and 4 Sc (1 at 2.74, 2 at 2.92 and 1 at 3.29 Å)", "Cu2": "7 Ga (2 at 2.45, 4 at 2.48 and 1 at 2.51 Å) and 2 Sc at 3.15 Å", "Cu3": "5 Ga at 2.40 to 2.55 Å and 5 Sc (2 at 2.86, 2 at 2.93 and 1 at 3.31 Å)", "Ga1": "3 Cu (2 at 2.40 and 1 at 2.55 Å), 3 Ga (1 at 2.64 and 2 at 3.07 Å) and 4 Sc (2 at 2.91 and 2 at 2.98 Å)", "Ga2": "4 Cu (1 at 2.42, 2 at 2.48 and 1 at 2.51 Å), 3 Ga (1 at 2.68 and 2 at 2.89 Å) and 3 Sc (2 at 2.93 and 1 at 3.08 Å)", "Ga3": "3 Cu (2 at 2.45 and 1 at 2.48 Å), 4 Ga (1 at 2.64, 1 at 2.68 and 2 at 2.89 Å) and 3 Sc (2 at 2.89 and 1 at 3.07 Å)", "Ga4": "4 Cu (1 at 2.48, 1 at 2.50 and 2 at 2.68 Å), 7 Ga (1 at 2.63 and 6 at 3.07 to 3.34 Å) and 3 Sc (2 at 3.14 and 1 at 3.34 Å)", "Ga5": "4 Cu (1 at 2.45, 2 at 2.46 and 1 at 2.55 Å), 1 Ga at 2.63 Å and 5 Sc (2 at 2.83, 2 at 3.03 and 1 at 3.09 Å)"}, "shortest_distances_of_other_pairs_Å": {"Cu–Cu": 3.8}, "lowest_mixture_of_other_formulas": [{"formula": "ScCuGa2", "space_group": "Cmcm", "share_of_atoms": 0.667, "formation_energy_eV_per_atom": -0.516, "structure_is_from": "Alexandria"}, {"formula": "ScCu6Ga6", "space_group": "Immm", "share_of_atoms": 0.289, "formation_energy_eV_per_atom": -0.277, "structure_is_from": "Alexandria"}, {"formula": "ScGa3", "space_group": "Pm-3m", "share_of_atoms": 0.044, "formation_energy_eV_per_atom": -0.513, "structure_is_from": "the Materials Project"}], "energy_above_that_mixture_meV_per_atom": 23}, "notes_on_the_results": {"notes": ["The relaxed crystal is itself among the listed phases, one from Alexandria.", "No lower state came from starting with parallel or opposed spins."]}, "run_times": {"relaxation_and_ground_state": ["The learned potential PET-MAD, first guess at the structure, which DFT may not use (20 atoms): 12 s on 4 vCPUs (Intel Xeon).", "r²SCAN single point, 2 runs (20 atoms): 79 s (120 k-points, light settings) and 1.8 min (36 k-points, spin-polarised) on 4 vCPUs (Intel Xeon).", "r²SCAN single point, 10 runs: from 12 s (20 atoms, 120 k-points, spin-polarised, light settings) to 3.3 min (40 atoms, 96 k-points, spin-polarised, light settings) on 16 vCPUs, summing to 8.2 min.", "r²SCAN relaxation, 2 runs (20 atoms): 22 s (336 k-points, 3 steps) and 50 s (120 k-points, 7 steps) on 16 vCPUs.", "r²SCAN single point with band energies (20 atoms, 144 k-points, bands at 174 k-points): 30 s on 16 vCPUs (AMD EPYC).", "Together these used 2.8 vCPU-hours."]}}